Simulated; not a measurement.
{"formula": "SrB4Se7", "space_group": "Pmn2_1", "property": "band gap", "method": {"name": "HSE06, without phonons or spin–orbit coupling, but for the values that name the coupling", "program": "dft", "known_error": "In our tests on 150 semiconductors to which it gave 1 to 4 eV, HSE06 missed the measured gap by 0.3 eV on average, and was up to about 1 eV too narrow in ionic ones."}, "notes": ["HSE06's band edges were sought on its k-mesh, at points where the ground state's bands lie at or near their edges, and where its own levels pointed to a narrower gap. So a place that symmetry doesn't fix is usually taken from those bands, and is only rough.", "In our tests on 16 gaps under 4 eV, HSE06 with the coupling was 0.2 eV narrower than measured on average, and it can be 1 eV narrower in an ionic crystal.", "Coordinates of k are in the reciprocal axes of the conventional cell."], "structure": {"cell": {"a": 14.033, "b": 5.852, "c": 5.651}, "sites": [["Sr", "2a", 0, 0.1827, 0], ["B", "4b", 0.1233, 0.6714, 0.3866], ["B", "4b", 0.2479, 0.1746, 0.404], ["Se", "2a", 0, 0.8257, 0.5067], ["Se", "4b", 0.1227, 0.3334, 0.483], ["Se", "4b", 0.1237, 0.7122, 0.024], ["Se", "4b", 0.2429, 0.8363, 0.524]], "relaxed_in": "r²SCAN", "starting_structure": "a calculated one from the Alexandria database"}, "values": {"band_gap_eV": 3.16, "gap_type": "indirect, but nearly direct", "valence_top_at": "Γ", "conduction_bottom_at": "near k = (0, 0.5, 0.4)", "least_direct_gap_eV": 3.17, "least_direct_gap_at": "Γ", "band_gap_with_spin_orbit_eV": 3.07}, "ground_state": {"method": "r²SCAN", "program": "dft", "energy_above_hull_meV_per_atom": 40, "band_gap_eV": 2.63, "magnetic_order": "none"}, "notes_on_the_results": {"notes": ["The gap with spin–orbit coupling is HSE06's, less the 0.09 eV that the coupling takes from the gap in r²SCAN on this structure."]}, "run_times": {"this_property": ["HSE06 single point with band energies (24 atoms, 18 k-points, bands at 10 k-points): 49 s on 16 vCPUs (AMD EPYC).", "r²SCAN+SOC single point with band energies (24 atoms, 18 k-points, with a search for the band edges over many further k-points): 3.0 min on 16 vCPUs (AMD EPYC).", "Together these used 61 vCPU-minutes.", "Of these, the runs added for a study of the band edges with spin–orbit coupling (methods run: r²SCAN+SOC) used 48 vCPU-minutes.", "A calculation may also rest on runs that weren't added for it."]}}